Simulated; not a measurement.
{"formula": "C11H10Cl2N2O9", "space_group": "P2_12_12", "property": "band gap", "method": {"name": "HSE06, without phonons or spin–orbit coupling, but for the values that name the coupling", "program": "dft", "known_error": "In our tests on crystals of molecules or rare-gas atoms, HSE06's gap was 2 to 4.6 eV narrower than our G₀W₀'s and 3.8 narrower than one measured band gap, though 0.3 above one edge of absorption."}, "notes": ["Coordinates of k are in the reciprocal axes of the conventional cell."], "structure": {"cell": {"a": 8.43, "b": 14.665, "c": 5.521}, "sites": [["C", "2a", 0, 0, 0.2364], ["C", "4c", 0.128, 0.9528, 0.1011], ["C", "4c", 0.1131, 0.3691, 0.1036], ["C", "4c", 0.1763, 0.4447, 0.2148], ["C", "4c", 0.1942, 0.8757, 0.2045], ["C", "4c", 0.1927, 0.9873, 0.8882], ["H", "4c", 0.0101, 0.3325, 0.1688], ["H", "4c", 0.1241, 0.4706, 0.38], ["H", "4c", 0.1487, 0.8445, 0.3682], ["H", "4c", 0.1449, 0.0483, 0.8061], ["H", "4c", 0.1329, 0.2803, 0.8204], ["O", "2a", 0, 0, 0.4566], ["O", "4c", 0.099, 0.7491, 0.7051], ["O", "4c", 0.1076, 0.588, 0.6667], ["O", "4c", 0.1642, 0.169, 0.2043], ["O", "4c", 0.2471, 0.6809, 0.3889], ["N", "4c", 0.1809, 0.3367, 0.9006], ["Cl", "4c", 0.1978, 0.6713, 0.64]], "relaxed_in": "r²SCAN+rVV10", "starting_structure": "a measured one from the Crystallography Open Database"}, "values": {"band_gap_eV": 4.45, "gap_type": "indirect, but nearly direct", "valence_top_at": "Γ", "conduction_bottom_at": "zone-boundary point k = (0, 0, 0.5)", "least_direct_gap_eV": 4.47, "least_direct_gap_at": "zone-boundary point k = (0, 0, 0.5)", "band_gap_with_spin_orbit_eV": 4.45}, "ground_state": {"method": "r²SCAN+rVV10", "program": "dft", "energy_above_hull_meV_per_atom": 678, "band_gap_eV": 3.25, "magnetic_order": "none"}, "notes_on_the_results": {"notes": ["Spin–orbit coupling doesn't change the gap in r²SCAN on this structure, and so is taken not to change HSE06's.", "The remaining notes are on the crystal's structure and ground state.", "Its volume ends 6% smaller than in the measured structure from which it began. The calculation leaves out thermal and zero-point expansion."]}, "run_times": {"this_property": ["HSE06 single point with band energies (68 atoms, 8 k-points, bands at 4 k-points): 2.1 min on 16 vCPUs (Intel Xeon).", "r²SCAN single point (68 atoms, 12 k-points): 47 s on 4 vCPUs (Intel Xeon).", "r²SCAN single point (68 atoms, 60 k-points): 46 s on 16 vCPUs (Intel Xeon).", "r²SCAN single point with band energies, 2 runs (68 atoms, 12 k-points): 31 s (bands at 13 k-points) and 54 s (bands at 36 k-points) on 16 vCPUs (Intel Xeon).", "r²SCAN+SOC single point with band energies (68 atoms, 12 k-points, with a search for the band edges over many further k-points): 5.5 min on 16 vCPUs (Intel Xeon).", "Together these used 2.6 vCPU-hours.", "Of these, the runs added for a study of the band edges with spin–orbit coupling (methods run: r²SCAN, r²SCAN+SOC) used 2.1 vCPU-hours.", "A calculation may also rest on runs that weren't added for it."]}}